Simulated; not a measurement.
{"formula": "MnFeOTe", "space_group": "P2_1/m", "property": "magnetic ground state among collinear orders", "method": {"name": "r²SCAN", "program": "dft", "known_error": "On metals of V to Ni other than oxides and halides in our tests, it told rightly whether a magnet has a net moment or is an antiferromagnet in 82 of 96, made strong magnets' net moments 14% too large on average, and gave moments to 13 of 22 that have no magnetic order. Its competing phases and elements may have used any of our builds. Put on one zero, their energies agreed within 0.13 meV per atom in nine of ten, but about one magnetic run in fifty ended in another state."}, "notes": ["The moments are spins alone, and a site's is that within a sphere whose radius is about 0.4 of its atom's shortest bond.", "The values with spin–orbit coupling rest on a further run, with no atom moved and the spins started along c. All the others leave it out.", "The polarisation is averaged over about 0.1 eV.", "Moments that are too large can reverse the polarisation's sign, as they do in iron.", "In our tests r²SCAN made most magnetic metals' net moments too large, a few by over half. A weak moment can be several times too large, and even a large one may not be real.", "r²SCAN puts the magnetic metals Cr, Fe and Co too low in energy beside many of their compounds, so this crystal's energy above the hull may be too high."], "caution": "Some of these results are doubtful; see the notes after them.", "structure": {"cell": {"a": 6.141, "b": 3.906, "c": 7.015, "beta": 115.27}, "sites": [["Mn", "2e", 0.0414, 0.25, 0.1783], ["Fe", "2e", 0.5801, 0.25, 0.6313], ["O", "2e", 0.9008, 0.25, 0.8481], ["Te", "2e", 0.6506, 0.25, 0.2846]], "relaxed_in": "r²SCAN", "starting_structure": "a calculated one from the Open Quantum Materials Database"}, "values": {"magnetic_order": "ferrimagnetic", "kind_of_order_is_decided_in_this_method": true, "net_moment_μB_per_formula_unit": 1.21, "magnetisation_T": 0.19, "site_moments_μB": {"Mn": 3.82, "Fe": -2.88, "Te": -0.05}, "spin_polarisation_at_fermi_level_percent": 71, "with_spin_orbit": {"sizes_of_spin_moments_μB": {"Mn": 3.82, "Fe": 2.89}, "net_spin_moment_μB_per_formula_unit": 1.19}, "without_it_on_the_same_k_points": {"sizes_of_spin_moments_μB": {"Mn": 3.82, "Fe": 2.89}, "net_spin_moment_μB_per_formula_unit": 1.18}, "list_of_orders": [{"order": "the ground state's order (spins opposed in all of the Fe–Mn pairs at 2.89 Å, none of the Mn–Mn pairs at 3.04 Å, all of the Fe–Mn pairs at 3.67 Å, all at 4.95 Å and all at 5.08 Å)", "energy_meV_per_magnetic_atom": -246}, {"order": "spins opposed in all of the Fe–Mn pairs at 2.89 Å, none of the Mn–Mn pairs at 3.04 Å, all of the Fe–Mn pairs at 3.67 Å, none at 4.95 Å and none at 5.08 Å", "energy_meV_per_magnetic_atom": -229}, {"order": "spins opposed in all of the Fe–Mn pairs at 2.89 Å, all of the Mn–Mn pairs at 3.04 Å, none of the Fe–Mn pairs at 3.67 Å, all at 4.95 Å and all at 5.08 Å", "energy_meV_per_magnetic_atom": -224}, {"order": "parallel spins", "energy_meV_per_magnetic_atom": 0}]}, "ground_state": {"method": "r²SCAN", "program": "dft", "energy_above_hull_meV_per_atom": 89}, "notes_on_the_results": {"notes": ["By their coarse meshes of k-points, the list's energies can be several meV off.", "The crystal's relaxation moved far from the starting structure.", "The crystal's relaxation began in space group P4/nmm with 8 atoms in the primitive cell, and didn't keep that symmetry.", "Spins are parallel out to 2.58 Å, and opposed in all of the Fe–Mn pairs at 2.89 Å and in none of the Mn–Mn pairs at 3.04 Å. The pairs that O or Te bridges at over 140° are Mn–O–Mn at 3.91 Å (153°), all parallel; and Mn–Te–Mn at 6.14 Å (155°), all parallel.", "This is the lowest state found from 48 collinear starts. The list's distances and energies, per Mn or Fe atom, are from rougher runs with fewer k-points, on one structure close to the final one. With the two compared states relaxed and with the full k-points, this state lies 168 meV per Mn or Fe atom below parallel spins. In the list, the lowest state with parallel spins has a net 8.1 μB per formula unit, and the compared run has 8.5. The list leaves out further states, from −203 up.", "Parallel spins gain 875 meV per Mn or Fe atom by a distortion that changes the crystal's symmetry, to which an opposed start led. No other order was obtained there."]}}